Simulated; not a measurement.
{"property": "migration barrier of a dopant or an impurity", "host": "MgO", "host_structure": "rock-salt", "guest": "Zr", "defect": "interstitial Zr", "charge": 4, "unpaired_electrons": 0, "choice_of_charge": "A rough first look in r²SCAN tried the charges +4, +3 and +2. This one was taken as the lowest of those over part of the gap. It needn't be the stable one at a given Fermi level.", "definition": "The highest point of the lowest path that was found on which the guest can travel without end in at least one direction, counted from the defect's lowest form (a form is a relaxed local minimum), at a fixed charge and spin. As for diffusion in equilibrium, the path needn't pass through that form, though a guest that starts there has to get out of it first. The guest may take a host atom's site while that atom stays beside it (within 3.3 Å for the lowest form, unless the path has a lower one, and about 4.7 Å on the way, or 0.3 Å more in the larger cell). It leaves out the energy to form the defect, and any trapping at others.", "method": "Plane-wave PAW DFT in our DFT code, on the host's r²SCAN lattice, with the supercell fixed and all atoms free. Forms were relaxed from many starts and joined by climbing-image elastic bands, in r²SCAN at 420 eV, in 128 sites with one mean-value k-point. The search then went on from its low forms and hops in 250 sites with the Γ point. In all it took 103 relaxations and 86 bands in r²SCAN. r²SCAN's barrier is from single points on the deciding structures, at 520 eV with one mean-value k-point. HSE06's adds to each of those the change from r²SCAN to HSE06 in the 128-site cell, where both relaxed the forms and the bands. HSE06 had no search of its own. The barrier has no spin polarisation. Single points at 420 eV, with the searches' k-points, then tested the lowest form and the highest saddle against r²SCAN's triplet and, if that lay under 2.5 eV above, against a start with opposite spins. Warnings about magnetism can come from those. A charged cell has a uniform background, and no correction, which would nearly cancel in a barrier. There is no zero-point, thermal, spin–orbit or added dispersion term.", "known_errors": "Against measured barriers of interstitials, r²SCAN missed 13 in covalent semiconductors, mostly silicon, by 0.11 eV on average (at worst 0.75 too low); 5 of H, Li and He in TiO₂, SnO₂ and In₂O₃ by 0.42 eV on average (at worst 1.15 too low); and 10 loosely measured ones, most in nitrides, by 0.43 eV on average (at worst 1.15 too low). HSE06 did about as well. None was of a halogen or in HfO₂, ZrO₂ or Al₂O₃, and a measured barrier can include trapping or be along a harder direction. The search can miss a lower form or path. A second one, with other random starts and twice the effort, moved 3 of 97 barriers by over 0.1 eV. VASP, on the same structures, came within 0.02 eV of 18 r²SCAN barriers of closed-shell defects in hosts with a gap, on average, and 0.11 at worst.", "doubts": ["Some of these results are doubtful; see the notes after them."], "migration_barrier_eV": {"r2SCAN": 3.97, "HSE06": 3.89}, "r2SCAN_barrier_is_for_travel": "in all three dimensions", "directions": {"about": "These are r²SCAN's as relaxed, and those by extent count from form A. Directions and planes are in the conventional cell, and stand for their equivalents, which together may span more dimensions than one path does. All but the lowest had a lighter search, and so are upper bounds.", "r2SCAN_barriers_by_extent_of_travel_eV": {"in all three dimensions": 3.96}}, "path": {"about": "Structures and energies here are r²SCAN's as relaxed, before the final single points, and energies count from form A. A letter stands for all of a form's copies by symmetry, and a hop may be taken either way. Up to five of the lowest forms are listed, with those on the path. Other atoms than those named may lie well off their sites.", "forms": {"A": {"r2SCAN_energy_eV": 0.0, "is": "Zr on a site of Mg, with a displaced Mg atom 3.5 Å from it. Nearest to the guest are 6 O at 2.04 to 2.14 Å."}, "B": {"r2SCAN_energy_eV": 1.56, "is": "Zr 0.3 Å from a site of Mg, with a displaced Mg atom 2.5 Å from it. Nearest to the guest are 3 O at 1.97 Å and 3 O at 2.25 to 2.26 Å."}}, "hops": [{"hop": 1, "between": ["B", "A"], "largest_moves": "Mg by 3.4 Å, Zr by 2.7 Å and Mg by 2.0 Å", "r2SCAN_energies_along_it_eV": [1.56, 2.2, 3.55, 3.96, 3.59, 2.43, 1.58, 1.47, 0.52, 0.0], "is_the_highest": true}, {"hop": 2, "between": ["A", "A"], "largest_moves": "Mg by 1.4 Å and Mg by 1.4 Å", "r2SCAN_energies_along_it_eV": [0.0, 0.29, 0.51, 0.27, 0.0]}], "a_sequence_of_hops_that_repeats": [1, 2, 1], "at_the_highest_saddle": "Nearest to the guest are 2 O at 1.94 Å and 4 O at 2.15 Å."}, "r2SCAN_as_relaxed_by_sites_in_the_supercell_eV": {"128": 4.39, "250": 3.96, "128, for the larger cell's form and saddle": 4.39}, "structures": {"about": "The cells are the host's r²SCAN ones. The atoms are those within 4.5 Å of the guest, in Å from it, as r²SCAN relaxed them. The saddle needn't lie beside the lowest form.", "space_group": "Fm-3m (225)", "conventional_cell_ang": [[4.204, 0.0, 0.0], [0.0, 4.204, 0.0], [0.0, 0.0, 4.204]], "supercell_ang": [[0.0, 10.511, 10.511], [10.511, 0.0, 10.511], [10.511, 10.511, 0.0]], "lowest_form": ["Zr 0.00 0.00 0.00", "O 2.04 -0.02 0.02", "O -0.05 -0.02 -2.07", "O -0.05 2.07 0.02", "O -0.04 -2.11 0.00", "O -0.04 0.00 2.11", "O -2.14 0.03 -0.03", "Mg 2.14 2.17 0.01", "Mg 2.14 -0.01 -2.17", "Mg -0.04 2.17 -2.17", "Mg 2.14 -0.02 2.20", "Mg 2.14 -2.20 0.02", "Mg -0.02 -2.20 2.20", "Mg -2.20 2.19 0.00", "Mg -2.20 0.00 -2.19", "Mg 0.01 -2.19 -2.21", "Mg 0.01 2.21 2.19", "Mg -1.96 0.27 2.47", "Mg -1.96 -2.47 -0.26", "Mg -3.17 -1.05 1.05", "O 2.04 2.07 -2.07", "O 2.05 -2.10 -2.07", "O 2.05 2.07 2.11", "O 2.04 -2.10 2.10", "O -2.14 2.08 -2.08", "O -2.12 -2.12 2.12", "O -2.11 -2.12 -2.14", "O -2.11 2.14 2.12", "Mg 4.22 -0.02 0.02", "Mg -0.04 4.26 0.01", "Mg -0.04 -0.01 -4.26", "Mg 0.01 -0.02 4.35", "Mg 0.01 -4.35 0.02"], "highest_saddle": ["Zr 0.00 0.00 0.00", "O 0.00 1.37 1.37", "O 0.00 -1.37 -1.37", "O 1.66 0.97 -0.97", "O 1.66 -0.97 0.97", "O -1.66 0.97 -0.97", "O -1.66 -0.97 0.97", "Mg 0.00 1.74 -1.74", "Mg 0.00 -1.74 1.74", "Mg 2.16 1.22 1.22", "Mg 2.16 -1.22 -1.22", "Mg -2.16 1.22 1.22", "Mg -2.16 -1.22 -1.22", "Mg 0.00 3.33 1.13", "Mg 0.00 -1.13 -3.33", "Mg 0.00 1.13 3.33", "Mg 0.00 -3.33 -1.13", "O 0.00 3.40 -1.00", "O 0.00 1.00 -3.40", "O 0.00 -1.00 3.40", "O 0.00 -3.40 1.00", "O 2.11 3.21 1.07", "O 2.11 1.07 3.21", "O 2.11 -1.07 -3.21", "O 2.11 -3.21 -1.07", "O -2.11 3.21 1.07", "O -2.11 -1.07 -3.21", "O -2.11 1.07 3.21", "O -2.11 -3.21 -1.07", "Mg 2.10 3.30 -1.01", "Mg 2.10 1.01 -3.30", "Mg 2.10 -1.01 3.30", "Mg 2.10 -3.30 1.01", "Mg -2.11 3.30 -1.01", "Mg -2.11 1.01 -3.30", "Mg -2.11 -1.01 3.30", "Mg -2.11 -3.30 1.01", "O 4.13 1.03 1.03", "O 4.13 -1.03 -1.03", "O -4.13 1.03 1.03", "O -4.13 -1.03 -1.03"]}, "notes_on_the_results": {"doubts": ["1 of the search's elastic bands or relaxations gave no result, which could hide a lower path.", "r²SCAN's barrier changed by -0.43 eV from the smaller supercell to the larger, so it may not be converged in the cell's size."]}, "warnings_in_any_run_including_those_set_aside": {"cutoff_below_recommended": "The cutoff of 420 eV is below the recommended 500 eV.", "changed_orbitals": "An atom's p, d or f electrons moved to other orbitals or atoms between two SCF runs.", "neb_end_point": "The last end point is at least 0.281 eV higher than another geometry on the same side of the energy maximum, so the barrier from this end point is underestimated.", "neb_electronic_states": "The barrier may be based on energies from two different electronic states.", "barrier_in_doubt": "The path is highest at an end point, so it has no barrier, to the accuracy of force_tolerance."}, "run_times": ["a first look at one charge, with several r²SCAN relaxations side by side, in our DFT code (129 atoms): 383 s on 16 vCPUs (AMD EPYC).", "a stretch of the search, which is many r²SCAN relaxations and elastic bands, in our DFT code, 4 runs (129 to 251 atoms): 1,377 to 6,656 s each on 16 vCPUs (AMD EPYC).", "r²SCAN single point, in our DFT code, 2 runs (129 atoms): 26 to 29 s each on 16 vCPUs (AMD EPYC).", "r²SCAN single point, at the higher cutoff and on the finer mesh, in our DFT code, 2 runs (251 atoms): 54 to 64 s each on 16 vCPUs (AMD EPYC).", "relaxations in r²SCAN and then in HSE06, in our DFT code (129 atoms): 110 s on 16 vCPUs (AMD EPYC).", "elastic bands in r²SCAN and then in HSE06, with their ends' relaxations, in our DFT code (129 atoms): 651 s on 16 vCPUs (AMD EPYC).", "HSE06 single point, in our DFT code (129 atoms): 83 s on 16 vCPUs (AMD EPYC).", "r²SCAN single points that test a closed shell against spin-polarised states, in our DFT code, 3 runs (129 to 251 atoms): 87 to 168 s each on 16 vCPUs (AMD EPYC)."]}